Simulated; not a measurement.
{"formula": "ThCo", "space_group": "Cmcm", "property": "plasma frequency and Fermi velocity", "method": {"name": "r²SCAN", "program": "The DFT code and BoltzTraP2 26.3.1", "known_error": "In our tests on 28 metals, its plasma frequencies missed the measured ones by 13% in the median and were mostly too high, most of all in the magnets Fe and FeSn, at 1.7 and 2.6 times the measured."}, "notes": ["BoltzTraP2 interpolated the bands from 1035 irreducible k-points. The sums over the Fermi surface are at 300 K, without spin–orbit coupling. The plasma frequency is Drude's, unscreened. All electrons are taken to have one mean free path λ, which isn't calculated. Correlations that make electrons heavier are left out."], "caution": "The crystal's structure or ground state is in some doubt; see the notes after the results.", "values": {"plasma_frequency_eV": 5.41, "rms_fermi_velocity_1e5_m_per_s": 5.89, "resistivity_times_mean_free_path_1e-16_ohm_m2": 10.4, "lowest_plasma_frequency_eV": 4.02, "highest_plasma_frequency_eV": 6.01, "resistivity_times_mean_free_path_along_best_axis_1e-16_ohm_m2": 8.27, "resistivity_times_mean_free_path_along_worst_axis_1e-16_ohm_m2": 18.4}, "structure": {"cell": {"a": 3.691, "b": 11.252, "c": 3.933}, "sites": [["Th", "4c", 0, 0.1322, 0.25], ["Co", "4c", 0, 0.4088, 0.25]], "relaxed_in": "r²SCAN", "starting_structure": "a measured one from the Crystallography Open Database"}, "ground_state": {"method": "r²SCAN", "program": "dft", "energy_above_hull_meV_per_atom": 0, "magnetic_order": "none"}, "notes_on_the_results": {"notes": ["The plasma frequency is 6.01 eV along c, 5.95 along a and 4.02 along b, with a root mean square of 5.41.", "The resistivity times λ is 8.27 × 10⁻¹⁶ Ω m² along c, 8.82 along a and 18.4 along b, with a harmonic mean of 10.4.", "The remaining notes are on the crystal's structure and ground state.", "Only estimates put some other structures of this formula higher, so one may still be lower. They rest partly on a stored DFT result in the DFT code's r²SCAN, and partly on structures that a learned potential relaxed, and DFT didn't."]}, "run_times": {"this_property": ["r²SCAN single point with band energies, 4 runs (4 atoms, 540 k-points): from 11 s (bands at 156 k-points) to 14 s (bands at 320 k-points) on 4 vCPUs (AMD EPYC), summing to 49 s.", "r²SCAN single point with band energies (4 atoms, 540 k-points, bands at 1,035 k-points): 10 s on 16 vCPUs (AMD EPYC).", "BoltzTraP2, band interpolation and Boltzmann transport, 3 runs (4 atoms, 4 bands): from 6 s (156 irreducible k-points) to 10 s (1,035 irreducible k-points) on 4 vCPUs (Intel Xeon), summing to 24 s.", "Together these used 7.5 vCPU-minutes."]}}